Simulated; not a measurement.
{"formula": "Y2Ag3BiSe6", "space_group": "C2/m", "property": "band gap", "method": {"name": "HSE06, without phonons or spin–orbit coupling, but for the values that name the coupling", "program": "dft", "known_error": "In our tests on 56 compounds of Tl, Pb or Bi, HSE06 without spin–orbit coupling missed the measured gap by 0.5 eV on average, and was usually too wide."}, "notes": ["HSE06's band edges were sought on its k-mesh, at points where the ground state's bands lie at or near their edges, and where its own levels pointed to a narrower gap. So a place that symmetry doesn't fix is usually taken from those bands, and is only rough.", "The change that spin–orbit coupling makes to the gap is from HSE06 made self-consistent with it.", "In our tests on 16 gaps under 4 eV, HSE06 with the coupling was 0.2 eV narrower than measured on average, and it can be 1 eV narrower in an ionic crystal.", "Coordinates of k are in the reciprocal axes of the conventional cell."], "values": {"band_gap_eV": 1.58, "gap_type": "indirect", "valence_top_at": "near k = (1, 0.2, −0.5)", "conduction_bottom_at": "zone-boundary point k = (0, 0, 0.5)", "least_direct_gap_eV": 1.89, "least_direct_gap_at": "near k = (0.83, 0, −0.54)", "band_gap_with_spin_orbit_eV": 1.22, "least_direct_gap_with_spin_orbit_eV": 1.53}, "structure": {"cell": {"a": 17.688, "b": 4.158, "c": 8.105, "beta": 100.75}, "sites": [["Ag", "2a", 0, 0, 0], ["Ag", "4i", 0.3316, 0, 0.6774], ["Y", "4i", 0.3326, 0, 0.1706], ["Bi", "2c", 0, 0, 0.5], ["Se", "4i", 0.1675, 0, 0.0758], ["Se", "4i", 0.1684, 0, 0.5835], ["Se", "4i", 0.4995, 0, 0.2427]], "relaxed_in": "r²SCAN", "starting_structure": "a calculated one from the Alexandria database"}, "ground_state": {"method": "r²SCAN", "program": "dft", "energy_above_hull_meV_per_atom": 30, "band_gap_eV": 1.27, "band_gap_with_spin_orbit_eV": 0.97, "magnetic_order": "none"}, "run_times": {"this_property": ["HSE06 single point with band energies, 2 runs (12 atoms): 15 s (15 k-points, bands at 5 k-points) and 42 s (64 k-points, bands at 7 k-points) on 16 vCPUs (AMD EPYC).", "HSE06+SOC single point with band energies (12 atoms, 15 k-points, bands at 5 k-points): 77 s on 32 vCPUs (AMD EPYC).", "Together these used 56 vCPU-minutes."]}}